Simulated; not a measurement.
{"property": "XPS core-level shifts at a defect", "host": "α-Al₂O₃", "formula": "Al2O3", "space_group": "R-3c", "defect": "Pb on a site of Al", "symbol": "Pb_Al(+1)", "charge": 1, "series": ["Core-level shifts of the host's atoms around a guest on a site of Al in α-Al₂O₃"], "method": "Every value is calculated by DFT, and not measured, in the plane-wave PAW program VASP 6.6.1. The cell has 190 sites, on a lattice from r²SCAN in our DFT code, with one mean-value k-point, a cutoff of 410 eV and the PAW files Al_GW, O and Pb_d. The start is the lowest state of this charge in an earlier search of many sites, shapes and spins, in r²SCAN and HSE06. Its relaxation is in the meta-GGA r²SCAN, as a closed shell. That state's bonds, charges and core levels are used to choose at most three atoms, within 5.5 Å of the defect. On that structure, r²SCAN, the screened hybrid HSE06 and the GGA PBEsol give each one's binding energy as the difference of two total energies (ΔSCF), without and with a whole core hole. Its electron leaves the cell, the valence electrons relax, and the atoms and the other core electrons are held. The hole has no spin, and there is no spin–orbit coupling. Such an energy holds a constant of the PAW file, so only its shift is given, from a reference in the same supercell. Our own code aligns each cell with the perfect one by its far atoms' core levels, and takes out the potential of a charged defect's images, as Kumagai and Oba's point charges (Phys. Rev. B 89, 195205) in the crystal's calculated static permittivity. Bader charges are from critic2, with the smooth valence density summed in the whole density's basins, so they can differ from all-electron ones. The warm-ups start from neutral atoms' density, which in a charged cell draws a harmless warning from VASP's mixer (BRMIX).", "definitions": "A positive shift is to a higher binding energy. It's that between two peaks of one sample, with one Fermi level, in the limit of few defects. A defect that moves the Fermi level also moves all the peaks together, which isn't counted. A charged defect's own potential is counted, with no screening by free carriers or by a nearby defect of the other sign. The initial-state part is from the Kohn–Sham core level in the ground state, and the screening part is the rest, which is negative where the electrons screen the hole better than at the reference. The final state is the one that an SCF with a closed shell reached, and there are no satellites, widths or intensities. Few atoms lie beside a dilute defect, so a shift doesn't show that its peak could be seen. A small v is a vacancy.", "lab_check": "This method missed its lab check, whose mark was a mean miss of 25%. On 36 shifts of a host's atom with one or two known bonds changed, r²SCAN's mean miss was 0.63 eV, or 56% of the measured shifts' mean size (59% in HSE06 and 52% in PBEsol). Of the 34 that were measured at 0.3 eV or more, it gave 33 the right sign and 1 almost no shift, but it gave the smaller shift of Si–H in silicon the wrong sign. All are lines of O, C, Si, Ge or As, so no metal's line was checked, and none was measured at a lone defect in a bulk crystal. They are of the same bond at a surface, at an interface or in a film, where its strain, screening and charge differ. Our shift was too large in 13 of the 14 where our defect was charged (mostly O–H), and too small in 15 of the 22 where it was neutral. On 6 shifts between two forms of a guest, mostly in heavily doped or implanted samples, r²SCAN's mean miss was 2.55 eV (89%), with every sign right. Most of that miss is from two shifts in SiO₂ between forms of opposite charge, which it made about 2.5 times too large.", "known_error": "In our tests in r²SCAN, a cell about twice as large moved 35 shifts at 16 charged defects by a mean 0.02 eV (1.5% of their mean size) and at most 0.08, and 12 shifts at 6 neutral ones by a mean 0.04 eV (6%) and at most 0.15, at a deep defect in silicon. A cutoff of 600 eV with harder PAW files for the light elements moved 20 shifts by a mean 0.01 eV (0.7%). Like atoms' core levels in the perfect cells differ by up to 0.04 eV, and mostly by under 0.01, so a shift of under 0.1 eV means little. Searching 47 defects again, with three times the random moves, found a state that was over 0.1 eV lower at 5 of their 154 stable charges (3%), all in oxides.", "notes": ["Pb's own line isn't given, as this defect is the reference for Pb's other forms in this crystal.", "In our tests on a few gas molecules, the frozen core of this PAW file for Al put two Al 2p shifts a mean 0.15 eV (12%) off all-electron ΔSCF's in PySCF."], "lines": [{"line": "O 1s", "atom": "O3", "which": "the O whose bonds the defect changes most, or one of several such, which is on or near a site of its own, 2.0 Å from the nearest part of the defect", "neighbours_in_r²SCAN": "3 Al at 1.84 to 2.00 Å and 1 Pb at 2.03 Å", "Bader_charge_in_r²SCAN_e": -1.45, "against": "the line of O in the perfect crystal", "shift_eV": {"r²SCAN": 0.69, "HSE06": 0.77, "PBEsol": 0.66}, "agreement_between_methods": "The three methods agree on the sign. They span 0.11 eV, or 16% of their mean size.", "parts_in_r²SCAN_eV": {"initial_state": 1.31, "screening": -0.62}, "alignment_and_images_included_in_r²SCAN_eV": 0.45, "reference_sites_in_r²SCAN": [{"neighbours": "4 Al at 1.86 to 1.97 Å", "Bader_charge_e": -1.67}]}, {"line": "Al 2p", "atom": "Al8", "which": "of the Al at and around the defect, the one with the largest initial-state shift, which is on or near a site of its own, 2.9 Å from the nearest part of the defect", "neighbours_in_r²SCAN": "6 O at 1.84 to 2.02 Å", "Bader_charge_in_r²SCAN_e": 2.51, "against": "the line of Al in the perfect crystal", "shift_eV": {"r²SCAN": 0.52, "HSE06": 0.53, "PBEsol": 0.5}, "agreement_between_methods": "The three methods agree on the sign. They span 0.03 eV, or 6% of their mean size.", "parts_in_r²SCAN_eV": {"initial_state": 0.55, "screening": -0.03}, "alignment_and_images_included_in_r²SCAN_eV": 0.44, "reference_sites_in_r²SCAN": [{"neighbours": "6 O at 1.86 to 1.97 Å", "Bader_charge_e": 2.51}]}], "structure_in_r²SCAN": {"shape": "One Pb lies on a 6-fold site of Al, with 6 O at 2.03 to 2.19 Å.", "largest_force_eV_per_Å": 0.02, "nearest_and_most_shifted_atoms": {"columns": "atom, x, y and z (Å from the defect's middle), Bader charge (e), and initial-state shift (eV; Al 2p and O 1s) from its own site in the perfect crystal, or for one of the defect's own atoms from its reference", "rows": ["Pb1 0.000 0.000 0.000 +2.17 –", "O2 -0.857 1.695 0.722 -1.45 +1.31", "O3 1.897 -0.106 0.721 -1.45 +1.31", "O4 -1.039 -1.590 0.721 -1.45 +1.31", "O5 0.718 1.355 -1.566 -1.54 +0.81", "O6 -1.533 -0.056 -1.565 -1.54 +0.81", "O7 0.815 -1.300 -1.566 -1.54 +0.81", "Al8 0.000 0.000 -2.881 +2.51 +0.55", "Al9 -0.008 2.856 -0.673 +2.51 +0.51", "Al10 -2.470 -1.435 -0.673 +2.51 +0.51", "Al11 2.478 -1.422 -0.673 +2.51 +0.51", "O12 1.445 2.737 0.667 -1.67 +0.49", "O13 -3.093 -0.118 0.667 -1.67 +0.49", "O14 1.649 -2.620 0.667 -1.67 +0.49", "Al15 2.447 1.437 1.569 +2.51 +0.37", "Al16 -2.468 1.399 1.569 +2.51 +0.37"]}, "primitive_cell_Å": ["-4.7596 0.0000 0.0000", "2.3798 -4.1219 0.0000", "-2.3798 1.3740 4.3321"], "supercell_matrix": [[-2, -3, -1], [0, 2, -1], [3, 0, -1]], "nearest_image_Å": 12.7}, "run_times": ["r²SCAN relaxation in VASP, with core levels and a triplet's single point (190 atoms): 737 s on 16 vCPUs (Intel Xeon).", "r²SCAN relaxation of the perfect cell in VASP, with core levels and Bader charges (190 atoms): 284 s on 16 vCPUs (AMD EPYC).", "r²SCAN single point in VASP, and its Bader charges in critic2, 2 runs (190 atoms): 204 to 226 s each on 16 vCPUs (AMD EPYC).", "r²SCAN single points without a core hole and with each, in VASP, from a semilocal warm-up, 3 runs (190 atoms): 305 to 1,028 s each on 16 vCPUs (AMD EPYC).", "HSE06 single point without a core hole, in VASP, from a semilocal warm-up, 2 runs (190 atoms): 979 to 1,302 s each on 16 vCPUs (AMD EPYC).", "HSE06 single point with a core hole, in VASP, from a semilocal warm-up, 4 runs (190 atoms): 838 to 1,234 s each on 16 vCPUs (AMD EPYC, Intel Xeon).", "PBEsol single points without a core hole and with each, in VASP, from a semilocal warm-up, 3 runs (190 atoms): 177 to 275 s each on 16 vCPUs (AMD EPYC).", "PBEsol single point without a core hole, in VASP, from a semilocal warm-up (190 atoms): 63 s on 16 vCPUs (Intel Xeon)."]}